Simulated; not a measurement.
{"formula": "CaGa4O7", "space_group": "C2/c", "property": "point defect", "of": {"defect": "F on O's site", "site": ["O", "4e", 0, 0.464, 0.25]}, "method": {"name": "r²SCAN supercell at one k-point, searched from several starting structures in PBEsol, corrected for its size, and set against HSE06's band edges", "program": "VASP 6.6.1, with our DFT code for the band edges and the permittivity, and pydefect 0.10.1 for the correction"}, "notes": ["Only the nearest neighbours are listed, so longer bonds may be left out.", "The remaining notes are on the crystal's structure and ground state.", "The gap in r²SCAN is typically 20 to 30% too narrow, by our tests."], "caution": "Some of these results are doubtful; see the notes after them.", "structure": {"cell": {"a": 13.113, "b": 9.119, "c": 5.617, "beta": 104.78}, "sites": [["Ca", "4e", 0, 0.2066, 0.25], ["Ga", "8f", 0.121, 0.4365, 0.7447], ["Ga", "8f", 0.16, 0.0852, 0.8134], ["O", "4e", 0, 0.464, 0.25], ["O", "8f", 0.1136, 0.25, 0.6355], ["O", "8f", 0.1141, 0.0659, 0.0935], ["O", "8f", 0.1929, 0.4384, 0.0801]], "relaxed_in": "r²SCAN", "starting_structure": "a measured one from the Crystallography Open Database"}, "values": {"stable_charges": null, "transition_levels": null, "formation_energy_with_fermi_level_at_valence_band_top_eV": null, "formation_energy_with_fermi_level_in_mid_gap_eV": null}, "ground_state": {"method": "r²SCAN", "program": "our DFT code", "energy_above_hull_meV_per_atom": 0, "magnetic_order": "none"}, "notes_on_the_results": {"notes": ["Charges from +1 to −1 were calculated, in a supercell of 96 atoms whose images lie 10.7 Å apart. There, at one mean-value k-point, away from Γ, VASP relaxed eleven defect structures with PBEsol, and then, with r²SCAN, the best at each charge that the defect held. A relaxation stops, often at its first step in the second functional, once it is predicted to gain under 4 meV more in the first or 8 meV in the second, and that gain is counted. One that runs out of steps may have up to 50 meV left. The size correction (after Kumagai and Oba) uses a static permittivity of 7.0 to 15.1 by axis. Of two sites it is on the one that is lowest at a charge of +1, by 0.05 eV in PBEsol. Its other charges were started only there, and on another site its levels may differ. Of the four sites that O has, only three were calculated.", "The band edges are HSE06's, by our DFT code, 4.5 eV apart. Aligned by the mean electrostatic potential, HSE06's valence-band top lies 0.79 eV below r²SCAN's, and its conduction-band bottom 0.38 eV above r²SCAN's, whose gap is 3.30 eV with the supercell's settings. Unless it is said below, a deep level stays put while those edges move, so its depth changes by that edge's shift.", "The defect's levels aren't settled, since at a charge of −1 the whole cell rearranged. Started from the same rearrangement, the perfect supercell gains nothing that matters in PBEsol, so the rearrangement is the defect's own, and reaches too far for this cell.", "The study goes on without counting those runs of the defect, so none of the numbers below is settled. That leaves no calculated state at a charge of −1, though one there may be stable. It may lie far lower, so any formation energy below may be far too high, and any charge beyond those that were calculated is a guess. As the Fermi level rises through the gap, the defect's charge goes from +1 to 0. (+1/0) isn't settled: at a charge of 0, not every starting structure settled in the search for a distortion that traps its electron. It isn't known whether the defect can turn negative.", "At a charge of +1, it has 2 Ga at 1.98 Å and 1 Ca at 2.54 Å, where O had 2 Ga at 1.83 Å and 1 Ca at 2.35 Å.", "Formation energy, not settled: 0.29 eV with the Fermi level in mid-gap (−1.95 eV at the valence-band top and 2.48 eV or less at the conduction-band bottom), under the conditions of growth that favour the defect most, with chemical potentials, counted from the elements at 0 K, of −4.65 eV for F and −3.36 eV for O, in equilibrium with solid Ga₂O₃ from the Materials Project, solid CaF₂ from the Materials Project and solid GaO from our own calculations. Where the energy is below zero, the defect would form until it had moved the Fermi level.", "At a charge of −1 at least one starting structure didn't settle, or rearranged the whole cell, and is left out. It didn't settle on every site, so a lower one may have been missed.", "These further numbers aren't settled. A state at a charge of −1 isn't counted, since the whole cell rearranged. If it is counted, then by r²SCAN's own states, at +1 and −1, (+1/−1) lies 0.42 eV below the conduction-band bottom. With a calculated band mass of 0.37 free-electron masses, a hydrogen-like model would bind the electron at a charge of 0 by roughly 0.056 eV."], "on_the_method": {"known_error": "Twenty donors' levels were 0.15 eV from measured ones on average, but the seven deeper than 0.1 eV were 0.4 off and the worst 1.4; formation energies were 0.5 eV off for Schottky and Frenkel pairs, nearly all in halides, and a like calculation of neutral oxygen vacancies was 0.8 eV off."}}, "run_times": {"this_property": ["Our DFT code, r²SCAN single point (24 atoms, 32 k-points): 11 s on 4 vCPUs (Intel Xeon 6975P-C).", "Our DFT code, HSE06 single point with band energies (24 atoms, 24 k-points, bands at 1 k-point): 82 s on 16 vCPUs (AMD EPYC).", "Our DFT code, r²SCAN single point with band energies (24 atoms, 60 k-points, bands at 4 k-points): 18 s on 4 vCPUs (Intel Xeon 6975P-C).", "Our DFT code, r²SCAN DFPT Γ-point phonons, permittivity and Born charges with their ground state (24 atoms, 32 k-points, further k-points of its own for the field's response): 77 s on 16 vCPUs (AMD EPYC).", "pydefect, finite-size charge corrections, 12 runs: 2 to 3 s each on 4 vCPUs (AMD EPYC), summing to 30 s.", "Its runs, timed or not, include those on the perfect crystal, and any on an element, but not those behind its hull of competing phases."]}}